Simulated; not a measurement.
{"property": "migration barrier of a dopant or an impurity", "host": "LaAlO3", "host_structure": "rhombohedral", "guest": "Ta", "defect": "interstitial Ta", "charge": 5, "unpaired_electrons": 0, "choice_of_charge": "A rough first look in r²SCAN tried the charges +5, +4, +3 and +2. This one was taken as the lowest of those over part of the gap. It needn't be the stable one at a given Fermi level.", "definition": "The highest point of the lowest path that was found on which the guest can travel without end in at least one direction, counted from the defect's lowest form (a form is a relaxed local minimum), at a fixed charge and spin. As for diffusion in equilibrium, the path needn't pass through that form, though a guest that starts there has to get out of it first. The guest may take a host atom's site while that atom stays beside it (within 3.3 Å for the lowest form, unless the path has a lower one, and about 4.7 Å on the way, or 0.3 Å more in the larger cell). It leaves out the energy to form the defect, and any trapping at others.", "method": "Plane-wave PAW DFT in our DFT code, on the host's r²SCAN lattice, with the supercell fixed and all atoms free. Forms were relaxed from many starts and joined by climbing-image elastic bands, in r²SCAN at 420 eV, in 80 sites with one mean-value k-point. The search then went on from its low forms and hops in 270 sites with the Γ point. In all it took 207 relaxations and 190 bands in r²SCAN. r²SCAN's barrier is from single points on the deciding structures, at 520 eV with one mean-value k-point. HSE06's adds to each of those the change from r²SCAN to HSE06 in the 80-site cell, where both relaxed the forms and the bands. HSE06 had no search of its own. The barrier has no spin polarisation. Single points at 420 eV, with the searches' k-points, then tested the lowest form and the highest saddle against r²SCAN's triplet and, if that lay under 2.5 eV above, against a start with opposite spins. Warnings about magnetism can come from those. A charged cell has a uniform background, and no correction, which would nearly cancel in a barrier. There is no zero-point, thermal, spin–orbit or added dispersion term.", "known_errors": "Against measured barriers of interstitials, r²SCAN missed 13 in covalent semiconductors, mostly silicon, by 0.11 eV on average (at worst 0.75 too low); 5 of H, Li and He in TiO₂, SnO₂ and In₂O₃ by 0.42 eV on average (at worst 1.15 too low); and 10 loosely measured ones, most in nitrides, by 0.43 eV on average (at worst 1.15 too low). HSE06 did about as well. None was of a halogen or in HfO₂, ZrO₂ or Al₂O₃, and a measured barrier can include trapping or be along a harder direction. The search can miss a lower form or path. A second one, with other random starts and twice the effort, moved 3 of 97 barriers by over 0.1 eV. VASP, on the same structures, came within 0.02 eV of 18 r²SCAN barriers of closed-shell defects in hosts with a gap, on average, and 0.11 at worst.", "doubts": ["Some of these results are doubtful; see the notes after them."], "migration_barrier_eV": {"r2SCAN": 4.1, "HSE06": 4.07}, "r2SCAN_barrier_is_for_travel": "in all three dimensions", "directions": {"about": "These are r²SCAN's as relaxed, and those by extent count from form A. Directions and planes are in the conventional cell, and stand for their equivalents, which together may span more dimensions than one path does. All but the lowest had a lighter search, and so are upper bounds.", "r2SCAN_barriers_by_extent_of_travel_eV": {"in all three dimensions": 4.09}, "if_it_never_rests_on_a_host_site": {"r2SCAN_barrier_eV": 1.59, "from_a_form_whose_r2SCAN_energy_is_eV": 2.5, "which_is": "Ta between the sites. Nearest to the guest are 1 O at 1.80 Å and 5 O at 2.01 to 2.06 Å."}}, "path": {"about": "Structures and energies here are r²SCAN's as relaxed, before the final single points, and energies count from form A. A letter stands for all of a form's copies by symmetry, and a hop may be taken either way. Up to five of the lowest forms are listed, with those on the path. Other atoms than those named may lie well off their sites.", "forms": {"A": {"r2SCAN_energy_eV": 0.0, "is": "Ta on a site of Al, with a displaced Al atom 2.9 Å from it. Nearest to the guest are 6 O at 1.88 to 2.05 Å."}, "B": {"r2SCAN_energy_eV": 0.01, "is": "Ta on a site of Al, with a displaced Al atom 2.9 Å from it. Nearest to the guest are 6 O at 1.88 to 2.05 Å."}, "C": {"r2SCAN_energy_eV": 0.13, "is": "Ta on a site of Al, with a displaced Al atom 2.9 Å from it. Nearest to the guest are 6 O at 1.89 to 2.07 Å."}, "D": {"r2SCAN_energy_eV": 0.36, "is": "Ta on a site of Al, with a displaced Al atom 2.8 Å from it. Nearest to the guest are 6 O at 1.87 to 2.11 Å."}, "E": {"r2SCAN_energy_eV": 0.37, "is": "Ta on a site of Al, with a displaced Al atom 2.8 Å from it. Nearest to the guest are 6 O at 1.87 to 2.11 Å."}, "F": {"r2SCAN_energy_eV": 2.5, "is": "Ta between the sites. Nearest to the guest are 1 O at 1.80 Å and 5 O at 2.01 to 2.06 Å."}, "G": {"r2SCAN_energy_eV": 2.5, "is": "Ta between the sites. Nearest to the guest are 1 O at 1.80 Å and 5 O at 2.01 to 2.06 Å."}, "H": {"r2SCAN_energy_eV": 2.5, "is": "Ta between the sites. Nearest to the guest are 6 O at 1.80 to 2.06 Å."}, "I": {"r2SCAN_energy_eV": 3.94, "is": "Ta between the sites. Nearest to the guest are 6 O at 1.92 to 2.08 Å."}}, "hops": [{"hop": 1, "between": ["F", "H"], "largest_moves": "Ta by 0.8 Å, O by 0.7 Å and O by 0.7 Å", "r2SCAN_energies_along_it_eV": [2.5, 2.88, 2.68, 2.56, 2.5]}, {"hop": 2, "between": ["H", "H"], "largest_moves": "Ta by 1.3 Å and O by 1.0 Å", "r2SCAN_energies_along_it_eV": [2.5, 2.62, 3.36, 3.42, 3.01, 2.58, 2.5]}, {"hop": 3, "between": ["H", "G"], "largest_moves": "Ta by 0.8 Å, O by 0.7 Å and O by 0.7 Å", "r2SCAN_energies_along_it_eV": [2.5, 2.57, 2.94, 2.58, 2.5]}, {"hop": 4, "between": ["G", "I"], "largest_moves": "O by 1.0 Å and Ta by 0.7 Å", "r2SCAN_energies_along_it_eV": [2.5, 2.86, 4.09, 4.0, 3.98, 3.94], "is_the_highest": true}, {"hop": 5, "between": ["F", "I"], "largest_moves": "O by 1.1 Å, O by 1.1 Å, O by 1.0 Å and Ta by 0.7 Å", "r2SCAN_energies_along_it_eV": [2.5, 2.87, 2.85, 4.09, 3.99, 3.94]}], "a_sequence_of_hops_that_repeats": [1, 2, 3, 4, 5], "at_the_highest_saddle": "Nearest to the guest are 5 O at 1.88 to 2.07 Å.", "r2SCAN_top_of_the_lowest_path_found_that_passes_through_A_as_relaxed_eV": 4.7, "in_HSE06": "Its value is from another path than this one, which comes close in r²SCAN."}, "r2SCAN_as_relaxed_by_sites_in_the_supercell_eV": {"80": 4.22, "270": 4.09, "80, for the larger cell's form and saddle": 4.2}, "structures": {"about": "The cells are the host's r²SCAN ones. The atoms are those within 4.5 Å of the guest, in Å from it, as r²SCAN relaxed them. The saddle needn't lie beside the lowest form.", "space_group": "R-3c (167)", "conventional_cell_ang": [[5.368, 0.0, 0.0], [-2.684, 4.649, 0.0], [0.0, 0.0, 13.11]], "supercell_ang": [[-8.052, -4.649, 13.11], [-8.052, 4.649, -13.11], [0.0, -9.297, -13.11]], "lowest_form": ["Ta 0.00 0.00 0.00", "O 1.24 -0.70 1.22", "O 1.21 0.93 -1.10", "O 0.09 -1.60 -1.11", "O -0.29 1.58 1.12", "O -1.62 -0.85 0.92", "O -1.63 0.58 -1.10", "Al -2.91 -0.02 -0.02", "La 2.75 1.64 1.16", "La 2.77 -1.63 -1.15", "La -0.05 -0.02 -3.45", "La -0.06 0.00 3.46", "La -0.06 3.27 -1.15", "La -0.05 -3.27 1.14", "La -2.75 2.07 1.45", "La -2.78 -2.10 -1.46", "Al 2.65 1.57 -2.23", "Al 2.65 -1.58 2.23", "Al -0.01 3.18 2.24", "Al 0.01 -3.19 -2.25", "Al -2.77 1.60 -2.26", "Al -2.78 -1.60 2.25", "O 2.42 -3.08 1.07", "O 2.42 -0.01 -3.27", "O 1.27 3.75 1.01", "O 1.25 2.20 3.22", "O 3.90 0.66 -1.13", "O -2.56 0.04 3.26", "O -2.57 3.09 -1.05", "O 3.94 -0.87 1.03", "O -1.36 2.16 -3.29", "O -1.39 -2.40 3.16", "O 1.27 -2.22 3.35", "O -1.36 -2.28 -3.28", "O -1.37 -3.88 -1.06", "O 1.30 2.44 -3.23", "O -4.08 -0.61 1.12", "O -4.08 0.86 -0.96", "O 2.78 3.09 -1.09", "O 2.78 -0.01 3.28", "O 1.31 -2.45 -3.34", "O 1.29 -4.00 -1.17", "O -2.95 -0.04 -3.28", "O -2.95 -3.11 1.06", "O -1.42 4.03 1.20", "O -1.43 2.50 3.37"], "highest_saddle": ["Ta 0.00 0.00 0.00", "O 0.73 1.22 1.23", "O -1.00 0.21 -1.58", "O -1.67 0.61 0.80", "O 1.40 -1.15 0.95", "O 0.23 -1.83 -0.94", "O 0.27 2.26 -0.98", "Al -1.23 2.21 -0.07", "La 2.26 0.20 -1.49", "La -1.32 -1.90 1.42", "Al 1.85 0.17 2.27", "Al -1.00 -1.47 -2.37", "O 0.27 -0.54 3.22", "Al 1.68 -2.89 -0.04", "O -2.38 -2.08 -1.09", "O 3.28 0.74 1.10", "O 0.51 -0.86 -3.40", "O -2.57 2.48 -1.04", "O -1.22 3.31 1.19", "O 3.00 -2.05 -1.15", "La -0.94 1.70 3.32", "La -3.71 0.09 -1.20", "O 0.35 -3.75 1.06", "La 1.82 3.36 1.09", "La -0.99 1.74 -3.46", "O 3.02 2.42 -1.09", "O 1.63 1.66 -3.29", "O -2.42 -0.72 3.28", "O -3.73 -1.47 1.15", "O 1.96 1.65 3.35", "O -2.26 -0.73 -3.50", "Al 1.76 3.26 -2.25", "Al -3.78 0.09 2.24", "O 2.97 -0.85 3.24"]}, "notes_on_the_results": {"doubts": ["In r²SCAN a form with the displaced host atom further from the guest, or the host further rearranged, lies up to 0.7 eV below the lowest compact form. It isn't the zero here, so the barrier may be too low by that much, or the defect may break up before it travels."]}, "warnings_in_any_run_including_those_set_aside": {"cutoff_below_recommended": "The cutoff of 420 eV is below the recommended 500 eV.", "changed_orbitals": "An atom's p, d or f electrons moved to other orbitals or atoms between two SCF runs.", "neb_end_point": "The last end point is at least 0.067 eV higher than another geometry on the same side of the energy maximum, so the barrier from this end point is underestimated.", "barrier_in_doubt": "The path is highest at an end point, so it has no barrier, to the accuracy of force_tolerance.", "neb_electronic_states": "The barrier may be based on energies from two different electronic states.", "lost_moment": "An atom or the cell lost its initial magnetic moment."}, "run_times": ["a first look at one charge, with several r²SCAN relaxations side by side, in our DFT code (81 atoms): 250 s on 16 vCPUs (AMD EPYC).", "a stretch of the search, which is many r²SCAN relaxations and elastic bands, in our DFT code, 7 runs (81 to 271 atoms): 72 to 6,358 s each on 16 vCPUs (AMD EPYC).", "r²SCAN single point, in our DFT code, 2 runs (81 atoms): 24 s each on 16 vCPUs (AMD EPYC).", "r²SCAN single point, at the higher cutoff and on the finer mesh, in our DFT code, 6 runs (271 atoms): 89 to 152 s each on 16 vCPUs (AMD EPYC).", "relaxations in r²SCAN and then in HSE06, in our DFT code, 2 runs (81 atoms): 49 to 56 s each on 16 vCPUs (AMD EPYC).", "elastic bands in r²SCAN and then in HSE06, with their ends' relaxations, in our DFT code, 4 runs (81 atoms): 309 to 415 s each on 16 vCPUs (AMD EPYC).", "HSE06 single point, in our DFT code (81 atoms): 55 s on 16 vCPUs (AMD EPYC).", "r²SCAN single points that test a closed shell against spin-polarised states, in our DFT code, 2 runs (81 to 271 atoms): 50 to 225 s each on 16 vCPUs (AMD EPYC).", "r²SCAN and HSE06 single points that test a closed shell against spin-polarised states, in our DFT code (81 atoms): 175 s on 16 vCPUs (AMD EPYC)."]}